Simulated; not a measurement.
{"formula": "La2O2(SO4)", "space_group": "C2/c", "property": "point defect", "of": {"defect": "Mg on La's site"}, "method": {"name": "DD-RSH-CAM supercell at one k-point, with the atoms held where r²SCAN left them after a search in PBEsol, and corrected for its size", "program": "VASP 6.6.1, with our DFT code for the band gap and the permittivities, and pydefect 0.10.1 for the correction", "known_error": "Four deep acceptors' levels were 0.4 to 1.2 eV deeper than measured."}, "notes": ["Charges from +3 to −1 were calculated, in a supercell of 72 atoms whose images lie 9.6 Å apart. There, at one mean-value k-point, away from Γ, VASP relaxed 14 defect structures with PBEsol, and then, with r²SCAN, the best at each charge that the defect held. A relaxation stops, often at its first step in the second functional, once it is predicted to gain under 4 meV more in the first or 8 meV in the second, and that gain is counted. One that runs out of steps may have up to 50 meV left. The size correction (after Kumagai and Oba) uses a static permittivity of 10.3 to 17.3 by axis.", "This Mg has no valence electron left to give once the defect's charge is −1, so at +1 the further holes are on the host's atoms. Only the nearest neighbours are listed, so longer bonds may be left out.", "In our tests on nine oxides of Zn, Cd or main-group metals, DD-RSH-CAM's gap was always wider than the measured one, by 0.7 eV on average. So this gap may be too wide, and levels may lie nearer one edge or both than is given.", "The remaining notes are on the crystal's structure and ground state.", "The gap in r²SCAN is typically 20 to 30% too narrow, by our tests."], "caution": "Some of these results are doubtful; see the notes after them.", "structure": {"cell": {"a": 14.409, "b": 4.288, "c": 8.389, "beta": 107.05}, "sites": [["La", "8f", 0.1673, 0.0057, 0.0836], ["S", "4e", 0, 0.442, 0.25], ["O", "8f", 0.001, 0.2387, 0.3941], ["O", "8f", 0.0888, 0.3657, 0.7931], ["O", "8f", 0.2473, 0.4869, 0.6236]], "relaxed_in": "r²SCAN", "starting_structure": "a calculated one from the Materials Project"}, "values": {"host_band_gap_eV": 8.55, "stable_charges": [2, 1, -1], "transition_levels": [{"charges": "+2/+1", "above_valence_band_eV": 2.1, "below_conduction_band_eV": 6.45}, {"charges": "+1/-1", "above_valence_band_eV": 2.41, "below_conduction_band_eV": 6.14}]}, "ground_state": {"method": "r²SCAN", "program": "our DFT code", "energy_above_hull_meV_per_atom": 0, "magnetic_order": "none"}, "notes_on_the_results": {"notes": ["VASP then ran DD-RSH-CAM on five of the defect's structures and on the perfect cell, with the atoms held. Those are the states that were stable in r²SCAN or might become so, and the hybrid hasn't tested any other charge. The valence-band top is the perfect cell's highest level, moved by r²SCAN's step from its k-point to the true top, and the gap of 8.6 eV is DD-RSH-CAM's by our DFT code. DD-RSH-CAM's share of exact exchange falls from 100% at short range to 28% at long range, which is the inverse of the crystal's electronic permittivity, and is half way between at 0.3 Å.", "As the Fermi level rises through the gap, the defect's charge goes from +2 to +1, then −1. (+2/+1) lies 2.10 eV above the valence-band top and 6.45 eV below the conduction-band bottom. (+1/−1) lies 2.41 eV above the valence-band top and 6.14 eV below the conduction-band bottom. It takes more than one electron at once (negative U), and there the charge 0 lies 0.57 eV higher.", "Counting from the valence-band top, the study from r²SCAN's energies, in HSE06's gap of 6.8 eV, has (+2/+1) at 0.95 eV; (+1/−1) at 1.35 eV. That puts (+2/+1) 5.84 eV and (+1/−1) 5.44 eV below HSE06's conduction-band bottom.", "At a charge of −1, it has 5 O at 2.06 to 2.47 Å, where La had 8 O at 2.38 to 2.84 Å (of which 4 O are now 3.40 to 3.63 Å away), and lies 0.9 Å off the site. At a charge of +1, it has 5 O at 2.01 to 2.93 Å, where La had 8 O at 2.38 to 2.84 Å (of which 3 O are now 2.69 to 3.24 Å away), and lies 0.5 Å off the site, and one O atom has moved 1.3 Å towards the defect's site, and two O have formed a bond of 1.50 Å. At a charge of +2, with one unpaired electron and 97% of the atoms' spin on two O, it has 6 O at 1.99 to 2.99 Å, where La had 8 O at 2.38 to 2.84 Å (of which 2 O are now 2.82 to 3.19 Å away), and lies 0.7 Å off the site, and one O atom has moved 1.4 Å towards the defect's site, and two O have formed a bond of 1.34 Å.", "At a charge of +2, DD-RSH-CAM leaves a force of 2.1 eV/Å, net of any in the perfect cell, on an atom, so that state might gain up to some tenths of an eV by relaxing.", "Much of the conduction-band bottom lies on La, whose 4f levels r²SCAN misplaces, so the defect's levels are less sure than usual."]}, "run_times": {"this_property": ["Our DFT code, r²SCAN DFPT permittivity and Born charges with their ground state (18 atoms, 36 k-points, further k-points of its own for the field's response): 12 s on 16 vCPUs (AMD EPYC).", "Our DFT code, RPA@r²SCAN dielectric matrix at one q-point with its ground state (18 atoms, 3 k-points, 1,034 empty bands, 150 eV screening cutoff): 31 s on 16 vCPUs (AMD EPYC).", "Our DFT code, DD-RSH-CAM single point (18 atoms, 30 k-points): 64 s on 16 vCPUs (AMD EPYC).", "Our DFT code, DD-RSH-CAM's screened stand-in single point with band energies (18 atoms, 30 k-points, bands at 3 k-points): 1.7 min on 16 vCPUs (AMD EPYC).", "Our DFT code, r²SCAN single point (18 atoms, 36 k-points): 9 s on 4 vCPUs (AMD EPYC).", "Our DFT code, HSE06 single point with band energies (18 atoms, 30 k-points, bands at 3 k-points): 90 s on 16 vCPUs (AMD EPYC).", "Our DFT code, r²SCAN single point with band energies (18 atoms, 80 k-points, bands at 4 k-points): 16 s on 4 vCPUs (AMD EPYC).", "Our DFT code, r²SCAN DFPT Γ-point phonons, permittivity and Born charges with their ground state (18 atoms, 36 k-points, further k-points of its own for the field's response): 34 s on 16 vCPUs (AMD EPYC).", "pydefect, finite-size charge corrections, 19 runs: 2 to 3 s each on 4 vCPUs, summing to 50 s.", "Its runs, timed or not, include those on the perfect crystal, and the semilocal search for the defect's structures."]}}